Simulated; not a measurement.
{"formula": "CaMn2O4", "space_group": "Pbcm", "property": "sound speeds, the Debye temperature, and rough estimates of the thermal conductivity", "method": {"name": "Christoffel's equation for sound, starting from the crystal as relaxed in PBE+D3", "program": "dft", "run_in": "PBE+D3", "by_quantity": ["Debye temperature, longitudinal speed of sound, transverse speed of sound: PBE+D3, from the elastic constants"], "in_general": "The elastic constants, from strained cells in the ground state's own method, give the speeds and the Debye temperature. Cahill's model gives the conductivity of a glass, and Slack's formula a rough one for the crystal, with no scattering calculated and the anharmonicity guessed from Poisson's ratio. In our test on 51 measured crystals, with r²SCAN's elastic constants, Slack's was typically off by a factor of 2.6, either way. The ground state's own program gives the stresses. Our own scripts fit the elastic constants to them, and apply the published formulas."}, "values": {"longitudinal_sound_speed_of_a_polycrystal_in_km/s": 6.53, "shear_sound_speed_of_a_polycrystal_in_km/s": 3.82, "Debye_mean_of_the_sound_speeds_in_km/s": 4.19, "highest_sound_speed_in_any_direction_in_km/s": 7.94, "lowest_sound_speed_in_any_direction_in_km/s": 3.49, "acoustic_impedance_of_a_polycrystal_in_MRayl": 30.4, "Debye_temperature_from_the_elastic_constants_in_K": 563, "least_lattice_thermal_conductivity_at_300_K_by_Cahill's_model_in_W/(m_K)": 1.3, "lattice_thermal_conductivity_at_300_K_by_Slack's_formula_in_W/(m_K)": 6.7}, "structure": {"cell": {"a": 3.185, "b": 9.918, "c": 9.666}, "sites": [["Ca", "4d", 0.1749, 0.147, 0.25], ["Mn", "8e", 0.3077, 0.6144, 0.5678], ["O", "4c", 0.0834, 0.25, 0], ["O", "4d", 0.3133, 0.817, 0.25], ["O", "8e", 0.3091, 0.5283, 0.108]], "relaxed_in": "PBE+D3", "starting_structure": "a measured one from the Crystallography Open Database"}, "notes_on_the_results": {"notes": ["Sound, from the elastic constants by the DFT code's PBE+D3: in a polycrystal 6.53 km/s lengthwise and 3.82 in shear, from a bulk modulus of 108 GPa, a shear modulus of 67.8 GPa and a density of 4.65 g/cm³. Its acoustic impedance is 30.4 MRayl.", "The three waves' speeds in km/s are 5.80, 3.63 and 3.56 along a; 6.11, 4.25 and 3.63 along b; 7.94, 4.25 and 3.56 along c. Over all directions they range from 3.49 to 7.94.", "Debye temperature: 563 K, from a mean speed of 4.19 km/s, which is over the single crystal's directions and weights the slowest waves most.", "Cahill's model gives 1.30 W/(m K) at 300 K for the conductivity that its lattice would have as a glass, which is roughly the least that it could have.", "Slack's formula gives 6.7 W/(m K) at 300 K, for 28 atoms in the primitive cell and a Grüneisen parameter of 1.46, which is only guessed from Poisson's ratio, 0.24. No scattering of phonons was calculated."]}, "run_times": {"this_calculation": ["PBE+D3 relaxation in a fixed cell for the elastic constants, 7 runs (56 atoms, 45 k-points, spin-polarised): from 49 s (4 steps) to 2.5 min (5 steps) on 16 vCPUs, summing to 11 min."]}}